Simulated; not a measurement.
{"formula": "Pt2Au", "space_group": "I4/mmm", "property": "plasma frequency and Fermi velocity", "method": {"name": "r²SCAN", "program": "The DFT code and BoltzTraP2 26.3.1", "known_error": "In our tests on 28 metals, its plasma frequencies missed the measured ones by 13% in the median and were mostly too high, most of all in the magnets Fe and FeSn, at 1.7 and 2.6 times the measured."}, "notes": ["BoltzTraP2 interpolated the bands from 387 irreducible k-points. The sums over the Fermi surface are at 300 K, without spin–orbit coupling. The plasma frequency is Drude's, unscreened. All electrons are taken to have one mean free path λ, which isn't calculated. Correlations that make electrons heavier are left out."], "caution": "The crystal's structure or ground state is in some doubt; see the notes after the results.", "values": {"plasma_frequency_eV": 6.16, "rms_fermi_velocity_1e5_m_per_s": 4.33, "resistivity_times_mean_free_path_1e-16_ohm_m2": 6.79, "lowest_plasma_frequency_eV": 5.36, "highest_plasma_frequency_eV": 6.52, "resistivity_times_mean_free_path_along_best_axis_1e-16_ohm_m2": 6.28, "resistivity_times_mean_free_path_along_worst_axis_1e-16_ohm_m2": 8.12}, "structure": {"cell": {"a": 2.81, "c": 12.15}, "sites": [["Pt", "4e", 0, 0, 0.3297], ["Au", "2a", 0, 0, 0]], "relaxed_in": "r²SCAN", "starting_structure": "a calculated one from the Alexandria database"}, "ground_state": {"method": "r²SCAN", "program": "dft", "energy_above_hull_meV_per_atom": 51, "magnetic_order": "none"}, "notes_on_the_results": {"notes": ["The plasma frequency is 6.52 eV in the ab plane and 5.36 along c, with a root mean square of 6.16. On their own k-mesh, these sums have 1.24 states per eV and atom at the Fermi level.", "The resistivity times λ is 6.28 × 10⁻¹⁶ Ω m² in the ab plane and 8.12 along c, with a harmonic mean of 6.79.", "The remaining notes are on the crystal's structure and ground state.", "Another structure of this formula, one from Alexandria in space group P-3m1, lies 13 meV per atom below the crystal."]}, "run_times": {"this_property": ["r²SCAN single point with band energies, 3 runs (3 atoms, 1,125 k-points): from 10 s (bands at 157 k-points) to 13 s (bands at 320 k-points) on 4 vCPUs (Intel Xeon), summing to 35 s.", "BoltzTraP2, band interpolation and Boltzmann transport, 2 runs (3 atoms, 7 bands): 13 s (157 irreducible k-points) and 13 s (387 irreducible k-points) on 4 vCPUs (Intel Xeon).", "Together these used 4.1 vCPU-minutes."]}}